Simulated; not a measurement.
{"material": "AlN with Ca on 8.33% of the cation sites and Ti on 8.33% of the cation sites, as a (0001) film at +1% biaxial strain", "series": ["AlN with 4 X on cation sites and 4 Ti on cation sites, in a cell of 48 formula units, as a film at +1% strain: the element X changes", "AlN with 4 Ca on cation sites and 4 Ti on cation sites, in a cell of 48 formula units, as a film: the strain changes", "AlN with 4 Ca on cation sites and 4 X on cation sites, in a cell of 48 formula units, as a film at +1% strain: the element X changes", "AlN with n Ca on cation sites and n Ti on cation sites, in a cell of 48 formula units, as a film at +1% strain: the number n changes"], "method": "Plane-wave PAW DFT in our DFT code, with static nuclei, in a neutral periodic cell of 48 formula units, Al40Ca4Ti4N48. Structures were searched with the learned potential PET-MAD, which also proposed the steps, and relaxed on r²SCAN+rVV10's forces at the k-point (¼, ¼, ¼). Values in r²SCAN, PBEsol and LDA are each relaxed again in that functional, on its own lattice, and HSE06's are single points on the r²SCAN+rVV10 structures. Energies, gaps and charges are taken on four k-points that include Γ, after a search for lower electronic states, which also tries spin in the main method, and in the others if the gap is narrow. A gap is between the last filled and the first empty level there, a defect's included. The smooth cutoff is centred at 570 eV, or 510 eV in HSE06. The film is a bulk cell with no surfaces, whose plane is held at this strain from the same composition's stress-free wurtzite phase (positive is tensile). Its height is free. The cations are in one fixed quasi-random arrangement. Coordinations are Hoppe's effective ones, with their weighted bond lengths. The layered structure is the wurtzite's own cell, relaxed with each column's mean buckling held at zero, so it needn't be a minimum. Two cells' levels are lined up by the mean electrostatic potential at their N atoms. There is no vibrational, surface or interface energy.", "known_errors": ["The checks against measurements give mean differences, for r²SCAN+rVV10 unless another method is named. Our marks were set beforehand. A value's is in brackets, and changes between compositions or stresses have to be within 50% of their size, with 80% going the right way.", "The lattice constant a, against AlScN and GaScN films: 0.8% off on 13 values (mark 1%); the changes are 31% off; 9 of 9 go the right way. This met our marks.", "The ratio c/a, against AlScN, AlBN, GaScN and ZnMgO films: 0.9% off on 20 values (mark 1.5%); the changes are 33% off; 12 of 12 go the right way. This met our marks.", "The HSE06 gap, against AlScN, AlBN, AlYN and ZnMgO films: 12% off on 13 values (mark 10%); the changes are 39% off; 7 of 8 go the right way. This missed our marks.", "The dopant's share past which rock salt is lower than wurtzite, against where it first appears in films: 33% off on 4 values (mark 25%). This missed our marks. It's 49% against 35 to 40% in AlScN, 37% against 58% in ZnMgO, and 19% against 30% in AlCrN.", "Other dopants weren't checked, nor the effects of vacancies or strain.", "VASP's r²SCAN+rVV10 differs by 1% on 7 energies (of 339 meV per formula unit on average).", "In undoped crystals, on 33 energies (of 350 meV per formula unit on average), the differences from the RPA are 3% for r²SCAN+rVV10, 5% for r²SCAN, 9% for PBEsol, 6% for LDA and 4% for HSE06.", "A doped cell's stress-free phases are searched twice, the second time harder. So a lower form may remain.", "Another quasi-random arrangement of the dopants changed 36 energies between phases by 5% on average, and 27 meV per formula unit at most."], "energy_over_the_wurtzite_phase_meV_per_formula_unit": {"layered hexagonal (held flat)": {"r²SCAN+rVV10": 296.9, "r²SCAN": 304.6, "PBEsol": 254.4, "LDA": 253.2, "HSE06": 295.3, "methods_agree_on_the_sign": "yes"}}, "lowest_of_these": {"r²SCAN+rVV10": "wurtzite", "r²SCAN": "wurtzite", "PBEsol": "wurtzite", "LDA": "wurtzite", "HSE06": "wurtzite"}, "changes": {"from": "AlN with Ca on 8.33% of the cation sites and Ti on 8.33% of the cation sites, as a (0001) film at 0% biaxial strain", "the layered hexagonal (held flat) phase's energy over the wurtzite phase's, in meV per formula unit": {"r²SCAN+rVV10": -69.8, "r²SCAN": -68.5, "PBEsol": -67.6, "LDA": -70.4, "HSE06": -68.7, "methods_agree_on_the_sign": "yes"}, "the wurtzite phase's gap, in eV": {"r²SCAN+rVV10": -0.01, "r²SCAN": -0.01, "PBEsol": -0.01, "LDA": -0.01, "HSE06": 0.0, "methods_agree_on_the_sign": "too close to tell"}, "the wurtzite phase's last filled and first empty levels, in eV": {"HSE06": [0.02, 0.02]}}, "phases": {"wurtzite": {"search": "PET-MAD relaxed 17 starts, of which 17 kept this phase, and r²SCAN+rVV10 refined 1.", "r²SCAN+rVV10": {"a_A": 3.212, "c_A": 4.979, "c_over_a": 1.55, "mean_u": 0.389, "least_and_most_buckling_of_a_column_A": [0.29, 0.64], "volume_per_cation_site_A3": 22.24, "by_element": {"Al": {"coordination": 3.9, "bond_A": 1.904, "bader_charge_e": 2.49}, "Ca": {"coordination": 4.0, "bond_A": 2.252, "bader_charge_e": 1.43}, "Ti": {"coordination": 4.0, "bond_A": 1.945, "bader_charge_e": 2.05}, "N": {"coordination": 3.7, "bond_A": 1.913, "bader_charge_e": -2.37}}, "mean_stress_in_the_plane_GPa": 3.7}, "r²SCAN": {"a_A": 3.216, "c_A": 4.988}, "PBEsol": {"a_A": 3.219, "c_A": 4.976}, "LDA": {"a_A": 3.194, "c_A": 4.932}, "gap_eV": {"r²SCAN+rVV10": 1.98, "r²SCAN": 1.98, "PBEsol": 1.72, "LDA": 1.7, "HSE06": 2.96}}, "layered hexagonal (held flat)": {"r²SCAN+rVV10": {"a_A": 3.212, "c_A": 4.422, "c_over_a": 1.377, "mean_u": 0.5, "least_and_most_buckling_of_a_column_A": [0.0, 0.0], "volume_per_cation_site_A3": 19.75, "by_element": {"Al": {"coordination": 3.7, "bond_A": 1.862, "bader_charge_e": 2.52}, "Ca": {"coordination": 4.6, "bond_A": 2.158, "bader_charge_e": 1.35}, "Ti": {"coordination": 4.3, "bond_A": 1.937, "bader_charge_e": 2.06}, "N": {"coordination": 3.6, "bond_A": 1.877, "bader_charge_e": -2.38}}, "mean_stress_in_the_plane_GPa": -23.3}, "r²SCAN": {"a_A": 3.216, "c_A": 4.435}, "PBEsol": {"a_A": 3.219, "c_A": 4.413}, "LDA": {"a_A": 3.194, "c_A": 4.365}, "gap_eV": {"r²SCAN+rVV10": 1.28, "r²SCAN": 1.29, "PBEsol": 0.99, "LDA": 0.96, "HSE06": 2.14}, "last_filled_and_first_empty_levels'_shifts_from_the_wurtzite_phase_eV": {"HSE06": [0.84, 0.03]}}}, "r²SCAN+rVV10_structure_of_the_wurtzite_phase": {"cell_A": [[9.635, 0.0, 0.0], [0.0, 11.126, 0.0], [0.0, 0.0, 9.958]], "fractional_positions": {"Al": "0.0008 0.9986 0.0001; 0.1651 0.2475 0.9967; 0.0014 0.1641 0.2499; 0.1592 0.4080 0.2520; 0.9973 0.9989 0.5020; 0.1631 0.2519 0.5016; 0.9974 0.1665 0.7494; 0.1604 0.4099 0.7479; 0.0045 0.5010 0.9956; 0.1610 0.7525 0.0059; 0.9991 0.6669 0.2560; 0.1601 0.9211 0.2504; 0.9968 0.5013 0.5061; 0.1545 0.7548 0.5016; 0.9980 0.6686 0.7501; 0.1597 0.9184 0.7563; 0.3306 0.9958 0.9971; 0.5008 0.2554 0.0048; 0.3314 0.1717 0.2451; 0.5026 0.4088 0.2507; 0.4998 0.2470 0.4967; 0.3330 0.1578 0.7550; 0.3291 0.4948 0.0173; 0.4995 0.7476 0.0043; 0.5067 0.9246 0.2557; 0.5093 0.7537 0.5001; 0.4985 0.9138 0.7522; 0.8326 0.2553 0.9934; 0.6669 0.1627 0.2558; 0.6714 0.9977 0.5057; 0.8348 0.2466 0.5010; 0.6659 0.1680 0.7444; 0.8376 0.4194 0.7516; 0.6664 0.5011 0.9991; 0.8410 0.7492 0.9967; 0.8344 0.9226 0.2569; 0.6748 0.5016 0.5024; 0.8377 0.7530 0.5043; 0.6765 0.6717 0.7494; 0.8416 0.9147 0.7496", "Ca": "0.3314 0.0062 0.4946; 0.5021 0.4087 0.7452; 0.3318 0.6679 0.7562; 0.6681 0.0043 0.9835", "Ti": "0.3290 0.6693 0.2350; 0.3271 0.4951 0.4818; 0.8372 0.4143 0.2454; 0.6722 0.6700 0.2475", "N": "0.9968 0.0030 0.1914; 0.1610 0.2493 0.1869; 0.9994 0.1659 0.4415; 0.1479 0.4145 0.4386; 0.9995 0.0053 0.6926; 0.1644 0.2455 0.6950; 0.9967 0.1672 0.9421; 0.1689 0.4157 0.9433; 0.0035 0.5021 0.1906; 0.1576 0.7525 0.1980; 0.9952 0.6617 0.4438; 0.1398 0.9072 0.4327; 0.0014 0.4996 0.6965; 0.1424 0.7625 0.6878; 0.0041 0.6630 0.9445; 0.1636 0.9152 0.9517; 0.3330 0.0008 0.1993; 0.5048 0.2466 0.1957; 0.3287 0.2011 0.4275; 0.5135 0.4174 0.4452; 0.3277 0.9937 0.7200; 0.4949 0.2186 0.6787; 0.3348 0.1683 0.9494; 0.4956 0.4238 0.9758; 0.3287 0.4914 0.2154; 0.5047 0.7546 0.1988; 0.3322 0.6738 0.4383; 0.5241 0.9078 0.4393; 0.3063 0.4863 0.6605; 0.5258 0.7568 0.6844; 0.3290 0.6614 0.9950; 0.4769 0.8984 0.9402; 0.6714 0.0019 0.2096; 0.8338 0.2486 0.1916; 0.6705 0.1664 0.4457; 0.8358 0.4146 0.4379; 0.6727 0.9991 0.7037; 0.8351 0.2546 0.6907; 0.6646 0.2013 0.9292; 0.8369 0.4225 0.9477; 0.6675 0.4995 0.1962; 0.8390 0.7528 0.1940; 0.6741 0.6648 0.4371; 0.8350 0.9159 0.4483; 0.6933 0.5133 0.6869; 0.8376 0.7510 0.6929; 0.6688 0.6669 0.9495; 0.8604 0.9025 0.9351"}}, "run_times": ["one phase's search with PET-MAD, and its r²SCAN+rVV10 relaxations in our DFT code, 2 runs (96 atoms): 167 to 256 s each on 8 vCPUs (AMD EPYC).", "one phase's r²SCAN+rVV10 relaxations in our DFT code as a clamped film, with starts and steps from PET-MAD (96 atoms): 93 s on 8 vCPUs (AMD EPYC).", "one route's r²SCAN+rVV10 relaxations and elastic bands in our DFT code, with starts and steps from PET-MAD (96 atoms): 557 s on 8 vCPUs (AMD EPYC 9755).", "r²SCAN+rVV10 single points in our DFT code, with a search for lower electronic states and Bader charges (96 atoms): 398 s on 8 vCPUs (AMD EPYC 9755).", "the phases, bands and saddle relaxed again in r²SCAN, in our DFT code, with steps from PET-MAD (96 atoms): 303 s on 8 vCPUs (AMD EPYC 9755).", "r²SCAN single points in our DFT code, with a search for lower electronic states (96 atoms): 174 s on 8 vCPUs (AMD EPYC 9755).", "the phases, bands and saddle relaxed again in PBEsol, in our DFT code, with steps from PET-MAD (96 atoms): 361 s on 8 vCPUs (AMD EPYC 9755).", "PBEsol single points in our DFT code, with a search for lower electronic states (96 atoms): 67 s on 8 vCPUs (AMD EPYC 9755).", "the phases, bands and saddle relaxed again in LDA, in our DFT code, with steps from PET-MAD (96 atoms): 273 s on 8 vCPUs (AMD EPYC 9755).", "LDA single points in our DFT code, with a search for lower electronic states (96 atoms): 56 s on 8 vCPUs (AMD EPYC 9755).", "HSE06 single points in our DFT code, with a search for lower electronic states (96 atoms): 52 s on one H100."]}